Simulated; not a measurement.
{"formula": "SrPdGeN", "space_group": "P4/nmm", "property": "relaxed structure and formation energy", "method": {"name": "r²SCAN", "program": "dft", "known_error": "On compounds other than oxides and halides in our tests, it missed measured formation enthalpies by 0.06 eV per atom and volumes by 1.6% on average. Its competing phases and elements may have used any of our builds. Put on one zero, their energies agreed within 0.13 meV per atom in nine of ten, but about one magnetic run in fifty ended in another state."}, "notes": ["A learned potential took the relaxation's first steps, and DFT finished it. No distortion of lower symmetry was looked for, except any that an order of spins or orbitals brings, so the crystal may be unstable against one.", "The hull is built from a list of measured and predicted phases of these elements, in the same method. Most of those were relaxed by a learned potential and then loosely by DFT, which in a few left the potential's cell as it was.", "In our tests the cohesive energies of 22 transition metals missed by 0.4 eV per atom on average, and a compound carries its elements' errors in proportion.", "The states at the Fermi level are averaged over about 0.1 eV.", "Our list of phases has no other structure of this formula, so none was compared."], "structure": {"origin_choice": 2, "cell": {"a": 3.956, "c": 9.17}, "sites": [["Sr", "2c", 0.25, 0.25, 0.3615], ["Pd", "2a", 0.75, 0.25, 0], ["Ge", "2c", 0.25, 0.25, 0.8322], ["N", "2c", 0.25, 0.25, 0.6363]], "relaxed_in": "r²SCAN", "before_relaxation": {"source": "a guess, made by putting other elements into another crystal's structure, and relaxing or resizing it with learned potentials", "space_group": "P4/nmm", "origin_choice": 2, "cell": {"a": 3.984, "c": 9.09}, "sites": [["Sr", "2c", 0.25, 0.25, 0.3578], ["Pd", "2a", 0.75, 0.25, 0], ["Ge", "2c", 0.25, 0.25, 0.834], ["N", "2c", 0.25, 0.25, 0.6364]]}}, "values": {"formation_energy_eV_per_atom": -0.788, "energy_above_hull_meV_per_atom": 0, "cohesive_energy_eV_per_atom": 4.43, "band_gap_eV": 0.0, "states_at_fermi_level_per_eV_per_atom": 0.24, "unenhanced_sommerfeld_coefficient_mJ_per_K2_per_mol_of_atoms": 0.56, "density_g_per_cm3": 6.5, "volume_Å3_per_atom": 17.94, "magnetic_order": "none", "dimensions_of_bonding": 3, "is_polar": false, "nearest_neighbours_Å": {"Ge–N": 1.8, "Pd–Ge": 2.51, "Sr–N": 2.52}, "neighbours": {"Sr": "5 N (1 at 2.52 and 4 at 2.80 Å) and 4 Ge at 3.31 Å [SrN₅ square pyramid]", "Pd": "4 Ge at 2.51 Å and 4 Pd at 2.80 Å", "Ge": "1 N at 1.80 Å, 4 Pd at 2.51 Å and 4 Sr at 3.31 Å", "N": "1 Ge at 1.80 Å and 5 Sr (1 at 2.52 and 4 at 2.80 Å) [NGeSr₅ octahedron, uneven bonds]"}, "shortest_distances_of_other_pairs_Å": {"Sr–Sr": 3.78, "Sr–Pd": 3.86, "Ge–Ge": 3.96}, "lowest_mixture_of_other_formulas": [{"formula": "SrGeN2", "space_group": "C2/c", "share_of_atoms": 0.429, "formation_energy_eV_per_atom": -0.735, "structure_is_from": "Alexandria"}, {"formula": "SrPd3Ge", "space_group": "I4_1md", "share_of_atoms": 0.298, "formation_energy_eV_per_atom": -0.696, "structure_is_by_analogy": true}, {"formula": "Sr3Pd4Ge4", "space_group": "Immm", "share_of_atoms": 0.196, "formation_energy_eV_per_atom": -0.773, "structure_is_from": "OQMD"}, {"formula": "Sr5Ge2N6", "space_group": "C2/c", "share_of_atoms": 0.077, "formation_energy_eV_per_atom": -0.806, "structure_is_from": "the Materials Project"}], "energy_above_that_mixture_meV_per_atom": -52}, "notes_on_the_results": {"notes": ["Through its 5 N, Sr shares edges with 8 Sr, and corners with 4 Sr (Sr–N–Sr 179°). That count leaves out Pd and Ge.", "The formation energy is relative to fcc Sr (ferromagnetic in r²SCAN, unlike the real metal; the moments lower that metal by about 8 meV per Sr atom), fcc Pd (ferromagnetic in r²SCAN, unlike the real metal; the moments lower that metal by about 10 meV per Pd atom), diamond Ge and N₂ molecules.", "The relaxed crystal is itself among the listed phases, one built by analogy with a form of SrNiGeN.", "No moments survive from a start with parallel spins.", "Its electrons could fill whole bands, but these overlap the next by at least 1.75 eV."]}, "run_times": {"relaxation_and_ground_state": ["The learned potential PET-MAD, first guess at the structure, which DFT may not use (8 atoms): 11 s on 4 vCPUs (AMD EPYC).", "r²SCAN single point, 4 runs (8 atoms): from 11 s (64 k-points, spin-polarised) to 22 s (600 k-points) on 4 vCPUs (AMD EPYC), summing to 60 s.", "r²SCAN relaxation (8 atoms, 256 k-points, 6 steps): 19 s on 4 vCPUs (AMD EPYC).", "r²SCAN single point with band energies (8 atoms, 294 k-points, bands at 160 k-points): 28 s on 4 vCPUs (AMD EPYC).", "Together these used 7.9 vCPU-minutes."]}}